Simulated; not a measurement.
{"formula": "AlAsO4", "space_group": "P3_121", "property": "dielectric response", "method": {"name": "r²SCAN perturbation theory, at 0 K", "program": "dft", "known_error": "In our tests against measurements, in r²SCAN, electronic permittivities of main-group and closed-shell compounds were typically 4% too high (65 crystals), and static ones under 20 were 4% off (85, mostly measured at room temperature)."}, "notes": ["The indices and the reflectance, at normal incidence, hold well below the gap and above the vibrations, and the polarisability is by Clausius and Mossotti's relation. A single permittivity is a mean over directions, and the single index and the reflectance follow from the mean electronic permittivity. The principal indices are listed lowest first, and the birefringence is their spread.", "Tensors have x along a and y in the plane of a and b, and a Born tensor is that of the atom at its site's listed position, with a row for each direction of the field. An element's sites are numbered in the structure's order.", "The listed frequencies are harmonic, at Γ and transverse, with each degenerate set given once. Stability away from Γ wasn't calculated.", "The static permittivity is for a cell that keeps its shape, so it leaves out any part from a piezoelectric strain.", "The remaining notes are on the crystal's structure and ground state.", "The gap in r²SCAN is typically 20 to 30% too narrow, by our tests."], "values": {"static_permittivity": 4.93, "electronic_permittivity": 2.56, "ionic_permittivity": 2.37, "refractive_index": 1.6, "principal_refractive_indices": [1.596, 1.596, 1.609], "birefringence": 0.014, "reflectance_below_the_gap": 0.053, "electronic_polarisability_Å3_per_formula_unit": 6.75, "static_permittivity_tensor": [[4.9, 0, 0], [0, 4.9, 0], [0, 0, 4.98]], "electronic_permittivity_tensor": [[2.55, 0, 0], [0, 2.55, 0], [0, 0, 2.59]], "born_charges_e": [{"site": "Al", "mean": 2.91, "tensor": [[2.56, 0, 0], [0, 3.18, -0.56], [0, 0.45, 2.99]]}, {"site": "As", "mean": 3.52, "tensor": [[3.2, 0, 0], [0, 3.72, -0.26], [0, 0.21, 3.64]]}, {"site": "O1", "mean": -1.62, "tensor": [[-1.22, -0.37, -0.18], [-0.39, -1.92, -0.63], [-0.22, -0.75, -1.72]]}, {"site": "O2", "mean": -1.6, "tensor": [[-1.3, -0.52, -0.36], [-0.41, -1.9, -0.64], [-0.18, -0.6, -1.6]]}], "infrared_active_frequencies_cm-1": [49, 98, 124, 131, 137, 195, 253, 257, 305, 329, 336, 363, 385, 407, 448, 571, 581, 605, 615, 631, 913, 918, 928, 929, 994, 1028], "permittivity_that_each_adds": [0.0, 0.07, 0.0, 0.0, 0.02, 0.05, 0.09, 0.28, 0.24, 0.05, 0.09, 0.36, 0.07, 0.12, 0.01, 0.06, 0.14, 0.01, 0.11, 0.0, 0.0, 0.35, 0.03, 0.2, 0.0, 0.0], "other_optical_frequencies_cm-1": [135, 224, 273, 341, 416, 611, 932, 978], "highest_polar_longitudinal_frequency_cm-1": 1043}, "measured": ["Measured: refractive index 1.596 (trigonal, at 589.6 nm)."], "structure": {"cell": {"a": 5.039, "c": 11.272}, "sites": [["Al", "3a", 0.458, 0, "1/3"], ["As", "3b", 0.456, 0, "5/6"], ["O", "6c", 0.1094, 0.7024, 0.2807], ["O", "6c", 0.1185, 0.7143, 0.7864]], "relaxed_in": "r²SCAN", "starting_structure": "a measured one from the Crystallography Open Database"}, "ground_state": {"method": "r²SCAN", "program": "dft", "energy_above_hull_meV_per_atom": 0, "magnetic_order": "none"}, "notes_on_the_results": {"notes": ["Of the 2.37 that the ions add to the mean permittivity, 0.36 comes from the vibration at 363 cm⁻¹ (kinetic energy 81% O and 13% As), 0.35 from that at 918 cm⁻¹ (85% O and 10% As) and 0.28 from that at 257 cm⁻¹ (86% O and 11% Al). The polar vibrations' mean frequency, weighted by what each adds and taken over inverse squares, is 372 cm⁻¹. That leaves out those under 195 cm⁻¹, which together add only 0.10.", "The lowest optical vibration's kinetic energy is 48% O, 38% As and 14% Al, and the highest one's 81% O and 12% Al."]}, "run_times": {"this_property": ["r²SCAN DFPT Γ-point phonons, permittivity and Born charges with their ground state (18 atoms, 50 k-points, 50-point k-mesh for the density and further k-points of its own for the field's response): 33 s on 16 vCPUs (AMD EPYC)."]}}